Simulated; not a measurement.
{"formula": "Ti3Ni2Zn", "space_group": "P4/mmm", "property": "relaxed structure and formation energy", "method": {"name": "r²SCAN", "program": "dft", "known_error": "On magnetic metals in our tests, it missed measured formation enthalpies by 0.08 eV per atom and volumes by 2% on average. Its competing phases and elements may have used any of our builds. Put on one zero, their energies agreed within 0.13 meV per atom in nine of ten, but about one magnetic run in fifty ended in another state."}, "notes": ["A learned potential took the relaxation's first steps, and DFT finished it. No distortion of lower symmetry was looked for, except any that an order of spins or orbitals brings, so the crystal may be unstable against one.", "The hull is built from a list of measured and predicted phases of these elements, in the same method. Most of those were relaxed by a learned potential and then loosely by DFT, which in a few left the potential's cell as it was.", "In our tests the cohesive energies of 22 transition metals missed by 0.4 eV per atom on average, and a compound carries its elements' errors in proportion.", "The states at the Fermi level are averaged over about 0.1 eV.", "A label such as Ti1 counts that element's sites, in the structure's order.", "The formation energy is relative to ω-Ti (lower in r²SCAN than its usual form), ferromagnetic fcc Ni and hcp Zn.", "Our list of phases has no other structure of this formula, so none was compared.", "r²SCAN can give a metal moments that are too large, or that the real one lacks, and can choose the wrong order."], "structure": {"cell": {"a": 3.05, "c": 9.12}, "sites": [["Ti", "1a", 0, 0, 0], ["Ti", "2g", 0, 0, 0.3191], ["Ni", "2h", 0.5, 0.5, 0.1524], ["Zn", "1d", 0.5, 0.5, 0.5]], "relaxed_in": "r²SCAN", "before_relaxation": {"source": "a calculated one from the Alexandria database", "space_group": "P4/mmm", "cell": {"a": 3.07, "c": 9.089}, "sites": [["Ti", "1a", 0, 0, 0], ["Ti", "2g", 0, 0, 0.3181], ["Ni", "2h", 0.5, 0.5, 0.1623], ["Zn", "1d", 0.5, 0.5, 0.5]]}}, "values": {"formation_energy_eV_per_atom": -0.301, "energy_above_hull_meV_per_atom": 53, "cohesive_energy_eV_per_atom": 4.44, "band_gap_eV": 0.0, "states_at_fermi_level_per_eV_per_atom": 0.61, "unenhanced_sommerfeld_coefficient_mJ_per_K2_per_mol_of_atoms": 1.44, "density_g_per_cm3": 6.39, "volume_Å3_per_atom": 14.14, "magnetic_order": "antiferromagnetic", "kind_of_order_is_decided_in_this_method": true, "net_moment_μB_per_formula_unit": 0.0, "dimensions_of_bonding": 3, "is_polar": false, "nearest_neighbours_Å": {"Ti–Ni": 2.57, "Ti–Zn": 2.72}, "neighbours": {"Ti1": "8 Ni at 2.57 Å and 6 Ti (2 at 2.91 and 4 at 3.05 Å)", "Ti2": "4 Ni at 2.64 Å, 4 Zn at 2.72 Å and 6 Ti (1 at 2.91, 4 at 3.05 and 1 at 3.30 Å)", "Ni": "8 Ti (4 at 2.57 and 4 at 2.64 Å) and 5 Ni (1 at 2.78 and 4 at 3.05 Å)", "Zn": "8 Ti at 2.72 Å and 4 Zn at 3.05 Å"}, "shortest_distances_of_other_pairs_Å": {"Ni–Zn": 3.17}, "lowest_mixture_of_other_formulas": [{"formula": "TiNi", "space_group": "Cmcm", "share_of_atoms": 0.667, "formation_energy_eV_per_atom": -0.4, "structure_is_from": "the Materials Project"}, {"formula": "TiZn", "space_group": "P4/mmm", "share_of_atoms": 0.333, "formation_energy_eV_per_atom": -0.263, "structure_is_by_analogy": true}], "energy_above_that_mixture_meV_per_atom": 53}, "run_times": {"relaxation_and_ground_state": ["The learned potential PET-OMat, first guess at the structure, which DFT may not use (6 atoms): 10 s on 4 vCPUs (AMD EPYC).", "r²SCAN single point, 34 runs: from 6 s (6 atoms, 128 k-points, spin-polarised) to 71 s (12 atoms, 216 k-points, spin-polarised, light settings) on 4 vCPUs, summing to 13 min.", "r²SCAN single point, 6 runs (spin-polarised): from 7 s (12 atoms, 200 k-points, light settings) to 15 s (12 atoms, 216 k-points, light settings) on 16 vCPUs, summing to 70 s.", "r²SCAN relaxation, 4 runs (spin-polarised): from 13 s (6 atoms, 432 k-points, 9 steps) to 42 s (12 atoms, 224 k-points, 6 steps) on 16 vCPUs (AMD EPYC), summing to 1.7 min.", "r²SCAN single point, 4 runs (12 atoms, spin-polarised, light settings): from 28 s (196 k-points) to 44 s (200 k-points) on 4 vCPUs (AMD EPYC), summing to 2.5 min.", "r²SCAN single point with band energies (12 atoms, 576 k-points, bands at 162 k-points, spin-polarised): 16 s on 16 vCPUs (AMD EPYC).", "Together these used 1.9 vCPU-hours."]}}